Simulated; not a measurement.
{"formula": "La3NiPd2Sn3", "space_group": "P-62m", "property": "Raman spectrum", "method": {"name": "harmonic modes at Γ, from force constants by perturbation theory in r²SCAN", "program": "The DFT code, with our own scripts for the modes and their symmetries", "known_error": "In our tests on 8 metals, half of 23 measured Raman lines were met within 2.1%, but three were 13 to 15% off."}, "notes": ["The lines' areas aren't calculated.", "The k-points can move a metal's low modes far: in our tests a denser mesh raised one by half in one metal, and made a large imaginary one real in another.", "The values leave out spin–orbit coupling."], "caution": "Some of these results are doubtful; see the notes after them.", "values": {"lines_allowed_by_symmetry": 10, "strongest_line_cm-1": null, "strongest_line_percent_of_area": null, "strongest_line_efficiency_1e-9_per_cm_per_sr": null, "total_efficiency_1e-9_per_cm_per_sr": null, "lines": [{"frequency_cm-1": 81, "symmetry": "E′", "kinetic_energy_and_motion": "Pd 50%, Sn 23%"}, {"frequency_cm-1": 86, "symmetry": "A1′", "kinetic_energy_and_motion": "La 84%, Sn 16%"}, {"frequency_cm-1": 93, "symmetry": "E′", "kinetic_energy_and_motion": "Pd 91%"}, {"frequency_cm-1": 94, "symmetry": "E″", "kinetic_energy_and_motion": "La 96%"}, {"frequency_cm-1": 101, "symmetry": "E′", "kinetic_energy_and_motion": "La 61%, Pd 28%"}, {"frequency_cm-1": 112, "symmetry": "E″", "kinetic_energy_and_motion": "Sn 96%"}, {"frequency_cm-1": 113, "symmetry": "E′", "kinetic_energy_and_motion": "La 40%, Ni 35%, Sn 19%"}, {"frequency_cm-1": 136, "symmetry": "E′", "kinetic_energy_and_motion": "Sn 67%, La 21%"}, {"frequency_cm-1": 146, "symmetry": "E′", "kinetic_energy_and_motion": "Sn 42%, Ni 34%, La 23%"}, {"frequency_cm-1": 153, "symmetry": "A1′", "kinetic_energy_and_motion": "Sn 84%, La 16%"}], "optical_modes_by_where_symmetry_allows_them": {"Raman": "2A1′ + 2E″", "infrared": "3A2″", "Raman and infrared": "6E′", "neither Raman nor infrared": "A1″ + 2A2′"}}, "structure": {"cell": {"a": 7.684, "c": 4.119}, "sites": [["La", "3f", 0.4117, 0, 0], ["Ni", "1a", 0, 0, 0], ["Pd", "2d", "1/3", "2/3", 0.5], ["Sn", "3g", 0.7619, 0, 0.5]], "relaxed_in": "r²SCAN", "starting_structure": "a calculated one from the Open Quantum Materials Database"}, "ground_state": {"method": "r²SCAN", "program": "dft", "energy_above_hull_meV_per_atom": 0, "magnetic_order": "none"}, "notes_on_the_results": {"notes": ["In r²SCAN the crystal has no gap, so any laser would be in resonance.", "A separate calculation of its harmonic spectrum, by frozen waves, found no imaginary mode at its own wavevectors."]}, "run_times": {"this_property": ["r²SCAN DFPT Γ-point phonons with their ground state (9 atoms, 588 k-points): 22 min on 16 vCPUs (Intel Xeon)."]}}